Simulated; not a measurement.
{"formula": "V2O3F3", "space_group": "Cm", "property": "Bader charges", "method": {"name": "r²SCAN+U+rVV10 (U = 1 eV on V), with Bader's analysis of the density", "program": "our DFT code", "known_error": "In our tests on over 100 crystals, our DFT code's and VASP's mean charges of an element differed by 0.01 e in the median, and by about 0.3 e at most, in perchlorates, where our DFT code's match a calculation with all the electrons."}, "notes": ["Sites are numbered by element in the order of the structure's list, and are given only where an element's atoms differ by 0.05 e or more.", "A Bader charge is not an oxidation state: in a salt it's usually smaller, and in an alloy it also counts how the atoms share the space.", "Our own script averages the atoms' charges, and gives any maximum of the density on a bond between two like atoms of a non-metal or metalloid to those atoms.", "The remaining notes are on the crystal's structure and ground state.", "r²SCAN+U+rVV10 can choose the wrong magnetic order, or give one to a crystal that really has none.", "A U can give moments to a compound with one d electron that really has none, as it does the metal SrVO₃, and VO₂, whose ions really pair."], "caution": "The crystal's structure or ground state is in some doubt; see the notes after the results.", "structure": {"cell": {"a": 4.739, "b": 8.485, "c": 4.72, "beta": 103.83}, "sites": [["V", "2a", 0, 0, 0], ["V", "2a", 0.4847, 0, 0.4322], ["O", "2a", 0.6998, 0, 0.2054], ["O", "4b", 0.1881, 0.1451, 0.1917], ["F", "2a", 0.1958, 0, 0.696], ["F", "4b", 0.2049, 0.3582, 0.7127]], "relaxed_in": "r²SCAN+U+rVV10 (U = 1 eV on V)", "starting_structure": "a calculated one from the Alexandria database"}, "values": {"mean_charges_e": {"V": 2.32, "O": -0.85, "F": -0.7}, "charges_of_unlike_sites_e": {"V1": 2.39, "V2": 2.25, "O1": -0.89, "O2": -0.83}, "mean_basin_volumes_Å3": {"V": 6.7, "O": 13.3, "F": 12.9}}, "ground_state": {"method": "r²SCAN+U+rVV10", "program": "our DFT code", "energy_above_hull_meV_per_atom": 77, "magnetic_order": "antiferromagnetic", "kind_of_order_is_decided_in_this_method": false}, "notes_on_the_results": {"notes": ["The remaining notes are on the crystal's structure and ground state.", "The crystal's relaxation began in space group P1 with 8 atoms in the primitive cell, and ended within 0.03 Å of the higher symmetry of space group Cm.", "Another structure of this formula, one from the Materials Project in space group P1, lies 65 meV per atom below the crystal.", "The magnetic order is undecided, since the lowest states are too close to rank with confidence."]}, "run_times": {"this_property": ["Our DFT code, r²SCAN+U+rVV10 single point with Bader charges (16 atoms, 224 k-points, spin-polarised): 30 s on 16 vCPUs (AMD EPYC)."]}}